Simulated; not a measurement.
{"formula": "Li3N", "space_group": "P6/mmm", "property": "the thermal expansion, the Grüneisen parameter, and the volume and bulk modulus when warm", "method": {"name": "quasi-harmonic phonons, starting from the crystal as relaxed in r²SCAN", "program": "The DFT code; the learned potential PET-OMAD; the learned potential PET-MAD; the learned potential PET-OMat", "settings": {"functional": "PBEsol", "axes": false}, "run_in": "PBEsol", "in_general": "Phonons at a few wavevectors are calculated with the crystal pulled and pushed, after relaxing it in the chosen functional. Grüneisen's relation gives the expansion, at the volume of 0 K. Further anharmonicity and magnetic disorder are left out. For 50 simple crystals at 300 K, PBEsol and r²SCAN were typically 5–10% off measurement, and one time in ten a quarter off (Adachi, 2009; Corruccini and Gniewek, 1961; others). The DFT code gives the forces and stresses. Our own scripts take the compliance and the phonons by finite differences, and sum over the modes. Learned potentials, on structures that they relaxed, usually guide the choice of wavevectors and swelling."}, "structure": {"cell": {"a": 3.61, "c": 3.856}, "sites": [["Li", "1a", 0, 0, 0], ["Li", "2d", "1/3", "2/3", 0.5], ["N", "1b", 0, 0, 0.5]], "relaxed_in": "r²SCAN", "starting_structure": "a measured one from the Crystallography Open Database"}, "values": {"mean_linear_thermal_expansion_at_300_K_by_PBEsol_in_10⁻⁶/K": null, "mean_linear_thermal_expansion_from_300_to_1000_K_by_PBEsol_in_10⁻⁶/K": null, "mean_Grüneisen_parameter_at_300_K_by_PBEsol": null, "thermal_pressure_coefficient_at_300_K_by_PBEsol_in_MPa/K": null, "Reuss_bulk_modulus_at_300_K_by_PBEsol_in_GPa": null, "heat_capacity_at_constant_pressure_at_300_K_by_PBEsol_in_J/(K·mol_of_atoms)": null, "volume_at_300_K_with_vibrations_by_PBEsol_in_Å³_per_atom": null, "mean_linear_thermal_expansion_at_300_K_in_the_full_quasi-harmonic_approximation_by_PBEsol_in_10⁻⁶/K": null, "share_of_the_positive_part_of_the_expansion_at_300_K_that_modes_with_a_negative_Grüneisen_parameter_cancel_by_PBEsol_in_%": null}, "notes_on_the_results": {"notes": ["Thermal expansion, quasi-harmonic to first order, in the DFT code with PBEsol, after relaxing the crystal again in that method, to 10.83 Å³ per atom. There is no quasi-harmonic expansion, since the crystal is unstable at the volume that it has at rest, with an imaginary mode of 63i cm⁻¹ at q = (0, 0, 1/6), which has 100% of its kinetic energy on Li. Here q is in the reciprocal axes of the conventional cell."]}, "run_times": {"this_calculation": ["PBEsol single point, 25 runs: from 1 s (4 atoms, 294 k-points) to 6 s (8 atoms, 288 k-points) on 4 vCPUs (AMD EPYC), summing to 67 s.", "PBEsol single point, 8 runs (24 atoms): from 3 s (108 k-points) to 10 s (120 k-points) on 16 vCPUs (AMD EPYC), summing to 44 s.", "PBEsol relaxation (4 atoms, 294 k-points, 4 steps): 2 s on 4 vCPUs (AMD EPYC).", "The learned potential PET-OMAD, relaxation, and quasi-harmonic phonons in supercells (4-atom unit cell): 38 s on 4 vCPUs (Intel Xeon).", "The learned potential PET-MAD, relaxation, and quasi-harmonic phonons in supercells (4-atom unit cell): 65 s on 4 vCPUs (Intel Xeon).", "The learned potential PET-OMat, relaxation, and quasi-harmonic phonons in supercells (4-atom unit cell): 40 s on 4 vCPUs (Intel Xeon).", "The learned potential PET-MAD, search for soft phonons and shears in small supercells, with nothing relaxed (4-atom unit cell, 17 irreducible q-points): 39 s on 4 vCPUs (Intel Xeon).", "The learned potential PET-OMat, search for soft phonons and shears in small supercells, with nothing relaxed (4-atom unit cell, 17 irreducible q-points): 26 s on 4 vCPUs (Intel Xeon).", "Together these used 30 vCPU-minutes."]}}